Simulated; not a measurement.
{"formula": "Sr2Zn2As3", "space_group": "C2/m", "property": "spin–orbit splittings at the band edges", "method": {"name": "r²SCAN with spin–orbit coupling", "program": "dft", "known_error": "In our tests on 11 semiconductors with no atom heavier than tellurium, r²SCAN's split-off energies were typically 5% under the measured ones (in Carrier and Wei, arXiv:cond-mat/0403409), while its gaps are usually too narrow, and its spin splittings have had only one test against measurement (Sakano et al., arXiv:1205.3005)."}, "notes": ["The bands, and so the gap, were made self-consistent with spin–orbit coupling, with no atom moved.", "The crystal has an inversion, which with time reversal keeps every level twofold, so no band's spins are split.", "Coordinates of k are in the reciprocal axes of the conventional cell."], "caution": "The crystal's structure or ground state is in some doubt; see the notes after the results.", "values": {"r²SCAN_gap_without_the_coupling_eV": 0.34, "r²SCAN_gap_with_the_coupling_eV": 0.34, "valence_top_at": "near k = (0.44, 0, 0.2)", "conduction_bottom_at": "near k = (0.11, 0, 0.24)", "valence_spin_splitting_meV": 0, "valence_spin_splitting_coefficient_α_eV_Å": 0, "conduction_spin_splitting_meV": 0, "conduction_spin_splitting_coefficient_α_eV_Å": 0}, "structure": {"cell": {"a": 16.283, "b": 4.279, "c": 11.97, "beta": 126.32}, "sites": [["Sr", "4i", 0.1069, 0, 0.4505], ["Sr", "4i", 0.2336, 0, 0.8368], ["Zn", "4i", 0.088, 0, 0.1494], ["Zn", "4i", 0.4619, 0, 0.1868], ["As", "4i", 0.109, 0, 0.9564], ["As", "4i", 0.3498, 0, 0.7058], ["As", "4i", 0.4252, 0, 0.3751]], "relaxed_in": "r²SCAN", "starting_structure": "a measured one from the Crystallography Open Database"}, "ground_state": {"method": "r²SCAN", "program": "dft", "energy_above_hull_meV_per_atom": 0, "magnetic_order": "none"}, "notes_on_the_results": {"notes": ["Without the coupling, neither edge is a threefold level that lies clear of the other bands, so no split-off energy is given.", "The remaining notes are on the crystal's structure and ground state.", "In r²SCAN, a gap as narrow as this crystal's is often half the real one, or less."]}, "run_times": {"this_property": ["r²SCAN+SOC single point with band energies (14 atoms, 54 k-points, with a search for the band edges): 7.5 min on 16 vCPUs (AMD EPYC)."]}}